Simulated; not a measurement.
{"formula": "Li2ThTe3", "space_group": "C2/m", "property": "orbital make-up of the electronic states", "method": {"name": "r²SCAN+rVV10, with Löwdin's projections of the states", "program": "our DFT code", "known_error": "In our tests on 61 crystals, our DFT code and VASP agreed within 0.05 eV on a centre and 1 point on a share nine times in ten, but another choice of orbitals often changes a share by 10 to 60% of itself, and typically moves a centre by 0.1 eV, or by 0.3 for an early metal's d and 0.7 for a metal's p."}, "notes": ["Our DFT code projects the states on free atoms' orbitals, made orthogonal by Löwdin's method, and our own script averages over energy, so counts and shares are approximate.", "A shell's centre is the mean energy of the middle 80% of its filled states, over all its element's atoms, and its marks are the means around their 10% and 90% points. Its count includes its share of the bonds, so a formally empty shell has one too.", "Energies are from the valence-band top, and states are counted down to −12 eV, or −17 for Th 6d, Te 5s and Te 5p. A shell may have gaps between its marks, so its centre is a mean and needn't be a level. Weight in a distant band can pull a mark far out, and the centre too.", "The shares of the highest filled and the lowest empty state are means over any states that are degenerate with them. Those within 0.3 eV can differ, since a flatter band nearby can outweigh that state.", "In reality the 5f states of Th are much changed by spin–orbit coupling and by correlation, which are left out, so their figures are only a rough guide.", "The rest of the states lies in shells that aren't named, such as most elements' outer s, or in no orbital, as between the atoms. Most metals' empty p shells aren't projected on, so their neighbours' counts and shares take in part of that weight.", "The d shell of Th is wide enough to take in part of the neighbours' states, so its weight in the filled states can be too high.", "The f shell of Th is empty in the free atom, so its count is mixed in from other states, and its weight in the filled states depends much on the projection.", "r²SCAN puts the empty f levels of Th too low, so their share of the lowest empty states can be too high.", "These states are calculated without spin–orbit coupling, which would split Te 5p, Th 5f and Th 6d.", "The remaining notes are on the crystal's structure and ground state.", "The gap in r²SCAN+rVV10 is typically 20 to 30% too narrow, by our tests.", "With spin–orbit coupling a gap in r²SCAN+rVV10 is usually too narrow, so it needn't be nearer the real one than the gap without."], "values": {"filled_shells": {"Th 6d": {"electrons_per_atom": 2.4, "centre_eV": null, "lower_mark_eV": null, "upper_mark_eV": -0.9}, "Th 5f": {"electrons_per_atom": 0.6, "centre_eV": -0.89, "lower_mark_eV": -3.3, "upper_mark_eV": -0.2}, "Te 5s": {"electrons_per_atom": 1.7, "centre_eV": -9.94, "lower_mark_eV": -10.4, "upper_mark_eV": -8.8}, "Te 5p": {"electrons_per_atom": 4.7, "centre_eV": -1.56, "lower_mark_eV": -2.9, "upper_mark_eV": -0.4}}, "shares_within_0.3_eV_of_the_valence_band_top_percent": {"Te 5p": 86, "Th 5f": 9, "Th 6d": 3, "the rest": 2}, "shares_within_0.3_eV_of_the_conduction_band_bottom_percent": {"Th 6d": 67, "Th 5f": 13, "Te 5p": 11, "the rest": 9}, "shares_of_the_highest_filled_state_percent": {"Te 5p": 87, "Th 5f": 10, "Th 6d": 2, "the rest": 1}, "shares_of_the_lowest_empty_state_percent": {"Th 6d": 76, "Te 5p": 10, "Th 5f": 4, "the rest": 10}}, "structure": {"cell": {"a": 7.617, "b": 13.203, "c": 7.439, "beta": 109.97}, "sites": [["Li", "2a", 0, 0, 0], ["Li", "2d", 0, 0.5, 0.5], ["Li", "4g", 0, 0.3274, 0], ["Th", "4h", 0, 0.1661, 0.5], ["Te", "4i", 0.2534, 0, 0.7603], ["Te", "8j", 0.2507, 0.3341, 0.7562]], "relaxed_in": "r²SCAN+rVV10", "starting_structure": "a calculated one, made by putting other elements into a structure from the Materials Project or the Crystallography Open Database and relaxing it with the learned potential PET-OMat"}, "ground_state": {"method": "r²SCAN+rVV10", "program": "our DFT code", "energy_above_hull_meV_per_atom": 12, "magnetic_order": "none"}, "notes_on_the_results": {"notes": ["Part of Th 6d lies far down, among the s bands, which pull its lower mark down to −9.1 eV, and can pull its centre too, which comes out at −2.64 eV, so neither is given as a value."]}, "run_times": {"this_property": ["Our DFT code, r²SCAN+rVV10 single point with density of states (12 atoms, 4×4×4 k-mesh, 648-point k-mesh for the density of states): 58 s on 16 vCPUs (Intel Xeon)."]}}